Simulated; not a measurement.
{"formula": "Ba5V3O12F", "space_group": "P6_3/m", "property": "surface energy and band edges", "of": {"face": "(1 0 -1 0)", "terminations": ["BaO2, with Ba2O at 0.69 Å beneath it as cut", "Ba, with O at 0.77 Å beneath it as cut"]}, "method": {"name": "r²SCAN on a slab, with HSE06 for the band edges that are marked so", "program": "dft", "known_error": "In our tests on ten faces, ionisation energies were on average 0.4 eV off in HSE06 and 0.8 in r²SCAN, and up to 1.1 and 1.7 too low (MgO), and seven faces' affinities 0.3 and 0.4 eV off on average, and up to 0.9 and 1.2; the surface energy is untested."}, "notes": ["The band edges are the crystal's own, and leave out the face's states in the gap, which either side may hold.", "The cut breaks 19.5 Ba–O (2.66 to 3.08 Å) and 1.2 Ba–F (2.59 Å) bonds per nm², for the two new faces together.", "The slab's two sides differ, so its energy and stress are their means, and any pair of numbers is in the order of the terminations.", "The slab is bare and stoichiometric. A learned potential (PET-OMat) chose its cut and starting positions, from which r²SCAN relaxed it, with its middle held. A reconstruction may have been missed.", "The remaining notes are on the crystal's structure and ground state.", "In our tests on thirteen oxides of pentavalent V, the gap in r²SCAN was from 13% narrower than the measured one to 30% wider, and more often wider."], "caution": "Some of these results are doubtful; see the notes after them.", "structure": {"cell": {"a": 10.448, "c": 7.871}, "sites": [["Ba", "4f", "1/3", "2/3", 0.0006], ["Ba", "6h", 0.0151, 0.2552, 0.25], ["V", "6h", 0.4015, 0.3677, 0.25], ["O", "6h", 0.1549, 0.6739, 0.25], ["O", "6h", 0.5339, 0.1249, 0.25], ["O", "12i", 0.0918, 0.3466, 0.5765], ["F", "2a", 0, 0, 0.25]], "relaxed_in": "r²SCAN", "starting_structure": "a calculated one from the Materials Cloud three-dimensional crystals database, as copied in the data set Massive Atomic Diversity", "slab": {"atoms": 126, "thickness_A": 27.1, "surface_cell": {"a": 7.87, "b": 10.45, "gamma": 90.0}}}, "values": {"mean_surface_energy_J_per_m2": 0.78, "ionisation_energy_eV": [5.84, 6.06], "electron_affinity_eV": [1.38, 1.61], "ionisation_energy_hse06_eV": [6.56, 6.8], "electron_affinity_hse06_eV": [0.88, 1.11], "filled_surface_states_above_valence_top_eV": 0.92, "empty_surface_states_below_conduction_bottom_eV": 0.16, "mean_tensile_surface_stress_averaged_over_directions_N_per_m": -0.2, "outer_atoms_move_out_from_slab_middle_A": [{"Ba": -0.31, "O": -0.07}, {"Ba": -0.36}]}, "ground_state": {"method": "r²SCAN", "program": "dft", "energy_above_hull_meV_per_atom": 0, "magnetic_order": "none"}, "notes_on_the_results": {"notes": ["Relaxing forms new Ba–F bonds of 2.37 Å in place of severed ones.", "It moves F atoms by up to 2.5 Å, so the values are of a face that has rearranged, and may no longer end as it was cut."]}, "run_times": {"this_property": ["The learned potential PET-OMat, first guess at the structure, which DFT may not use (42 atoms): 14 s on 4 vCPUs (AMD EPYC).", "The learned potential PET-OMat, screening and relaxations of candidate slabs, 4 runs: from 2.8 min (at most 128 atoms, 1 face) to 17 min (at most 128 atoms, 9 faces) on 16 vCPUs (AMD EPYC), summing to 39 min.", "r²SCAN relaxation in a fixed cell, 6 runs (cell with vacuum): from 35 s (84 atoms, 4 k-points, 7 steps) to 3.0 min (126 atoms, 6 k-points, 7 steps) on 16 vCPUs (AMD EPYC), summing to 8.7 min.", "r²SCAN single point, 10 runs (cell with vacuum): from 15 s (84 atoms, 4 k-points) to 99 s (126 atoms, 6 k-points) on 16 vCPUs (AMD EPYC), summing to 7.3 min.", "r²SCAN single point, 3 runs (42 atoms): from 20 s (16 k-points) to 36 s (20 k-points) on 4 vCPUs (AMD EPYC), summing to 83 s.", "r²SCAN single point with band energies, 3 runs (126 atoms, cell with vacuum): from 65 s (4 k-points, bands at 6 k-points) to 3.9 min (6 k-points, bands at 17 k-points) on 16 vCPUs (AMD EPYC), summing to 7.7 min.", "r²SCAN single point with band energies (42 atoms, 12 k-points, bands at 1 k-point): 15 s on 4 vCPUs (AMD EPYC).", "HSE06 single point with band energies (42 atoms, 12 k-points, bands at 2 k-points): 78 s on 16 vCPUs (Intel Xeon).", "HSE06 single point, 3 runs (84 atoms, cell with vacuum): from 94 s (2 k-points) to 3.0 min (4 k-points) on 16 vCPUs (AMD EPYC), summing to 6.2 min.", "Together these used 19 vCPU-hours.", "These runs were for 3 cuts of its faces together."]}}